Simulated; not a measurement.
{"formula": "Ru5Rh", "space_group": "Amm2", "property": "relaxed structure and formation energy", "method": {"name": "r²SCAN", "program": "dft", "known_error": "On alloys and other crystals with few anions or none in our tests, it missed measured formation enthalpies by 0.05 eV per atom and volumes by 1.5% on average. Its competing phases and elements may have used any of our builds. Put on one zero, their energies agreed within 0.13 meV per atom in nine of ten, but about one magnetic run in fifty ended in another state."}, "notes": ["A learned potential took the relaxation's first steps, and DFT finished it. No distortion of lower symmetry was looked for, except any that an order of spins or orbitals brings, so the crystal may be unstable against one.", "The hull is built from a list of measured and predicted phases of these elements, in the same method. Most of those were relaxed by a learned potential and then loosely by DFT, which in a few left the potential's cell as it was.", "In our tests the cohesive energies of 22 transition metals missed by 0.4 eV per atom on average, and a compound carries its elements' errors in proportion.", "The states at the Fermi level are averaged over about 0.1 eV.", "A label such as Ru1 counts that element's sites, in the structure's order.", "The formation energy is relative to hcp Ru and fcc Rh."], "values": {"formation_energy_eV_per_atom": -0.004, "energy_above_hull_meV_per_atom": 0, "cohesive_energy_eV_per_atom": 6.16, "band_gap_eV": 0.0, "states_at_fermi_level_per_eV_per_atom": 0.76, "unenhanced_sommerfeld_coefficient_mJ_per_K2_per_mol_of_atoms": 1.78, "density_g_per_cm3": 12.45, "volume_Å3_per_atom": 13.52, "magnetic_order": "none", "dimensions_of_bonding": 3, "is_polar": true, "nearest_neighbours_Å": {"Ru–Ru": 2.63, "Ru–Rh": 2.65}, "neighbours": {"Ru1": "4 Rh at 2.65 Å and 8 Ru (2 at 2.65, 4 at 2.70 and 2 at 2.72 Å) [anticuboctahedron]", "Ru2": "10 Ru at 2.65 to 2.72 Å and 2 Rh at 2.65 Å [anticuboctahedron]", "Ru3": "12 Ru at 2.63 to 2.70 Å [anticuboctahedron]", "Ru4": "10 Ru at 2.64 to 2.70 Å and 2 Rh at 2.72 Å [anticuboctahedron]", "Ru5": "10 Ru at 2.63 to 2.70 Å and 2 Rh at 2.73 Å [anticuboctahedron]", "Rh": "10 Ru (6 at 2.65, 2 at 2.72 and 2 at 2.73 Å) and 2 Rh at 2.70 Å [anticuboctahedron]"}, "lowest_mixture_of_other_formulas": [{"formula": "Ru2Rh", "space_group": "Cmcm", "share_of_atoms": 0.5, "formation_energy_eV_per_atom": -0.008, "structure_is_from": "Alexandria"}, {"formula": "Ru", "share_of_atoms": 0.5}], "energy_above_that_mixture_meV_per_atom": 0}, "structure": {"cell": {"a": 4.272, "b": 2.702, "c": 14.051}, "sites": [["Ru", "2a", 0, 0, 0], ["Ru", "2a", 0, 0, 0.3321], ["Ru", "2a", 0, 0, 0.6664], ["Ru", "2b", 0.5, 0, 0.112], ["Ru", "2b", 0.5, 0, 0.775], ["Rh", "2b", 0.5, 0, 0.4442]], "relaxed_in": "r²SCAN", "before_relaxation": {"source": "a calculated one from the Alexandria database", "space_group": "Amm2", "cell": {"a": 4.318, "b": 2.738, "c": 14.16}, "sites": [["Ru", "2a", 0, 0, 0], ["Ru", "2a", 0, 0, 0.332], ["Ru", "2a", 0, 0, 0.6659], ["Ru", "2b", 0.5, 0, 0.1129], ["Ru", "2b", 0.5, 0, 0.7758], ["Rh", "2b", 0.5, 0, 0.4453]]}}, "notes_on_the_results": {"notes": ["Another structure of this formula, one from Alexandria in space group Cm, lies 8 meV per atom above the crystal.", "No lower state came from starting with parallel or opposed spins."]}, "run_times": {"relaxation_and_ground_state": ["The learned potential PET-MAD, first guess at the structure, which DFT may not use (6 atoms): 18 s on 4 vCPUs (AMD EPYC).", "r²SCAN single point, 10 runs: from 12 s (6 atoms, 400 k-points, light settings) to 55 s (12 atoms, 200 k-points, spin-polarised, light settings) on 4 vCPUs (Intel Xeon), summing to 4.7 min.", "r²SCAN single point, 2 runs (12 atoms, spin-polarised, light settings): 27 s (200 k-points) and 28 s (240 k-points) on 16 vCPUs (Intel Xeon).", "r²SCAN relaxation (6 atoms, 450 k-points, 5 steps): 35 s on 4 vCPUs (Intel Xeon).", "r²SCAN relaxation (6 atoms, 1,080 k-points, 4 steps): 13 s on 16 vCPUs (Intel Xeon).", "r²SCAN single point with band energies (6 atoms, 560 k-points, bands at 415 k-points): 17 s on 16 vCPUs (Intel Xeon).", "Together these used 45 vCPU-minutes."]}}